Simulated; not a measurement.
{"reaction": "[Pb(C₄H₅O₆)(H₂O)₃]⁺ ⇌ [Pb(C₄H₄O₆)(H₂O)₂] + H₂O + H⁺", "what": "Loss of a proton from Pb(II) with 1 × L-tartrate, at a net charge of +1", "ligand": {"name": "L-tartrate", "as_a_neutral_molecule": "C₄H₆O₆", "SMILES_without_its_movable_protons,_and_with_its_donors_numbered": "[O-:2]C(=[O:3])[C@H]([O-:1])[C@@H]([O-:6])C([O-:4])=[O:5]"}, "about": "An equilibrium in water at 25 °C and infinite dilution, of the sort that decides what wet etches, cleans and polishes dissolve and keep in solution. A complex here has one central atom, and is given in its lowest form found, with whatever number of bound waters that has. Ions and ligands are crossed to fill series, so many of these species would really precipitate, polymerise or react further, or form too slowly to be seen, and none of that is considered.", "series": ["Loss of a proton from M(II) with 1 × L-tartrate, at a net charge of +1", "Loss of a proton from Pb(II) with 1 × L, at a net charge of +1", "Loss of a proton from Pb(II) with n × L-tartrate, at a net charge of +3 − 2n", "Loss of a proton from Pb(II) with 1 × L-tartrate, at a net charge of q"], "method": {"solvent": "There are two models of the water, both inside a continuum. The fuller one gives each solute 12 explicit outer waters, beyond any that are bound to its centre. The other has no outer waters. The continuum has no hydrogen bonds, and hydrates small or highly charged ions too weakly, so without outer waters a reaction that neutralises charge is often too favourable by many powers of ten.", "structures": "The learned potential OrbMol-v2, with a cheap continuum and corrections from DFT, searched the number of bound waters, the donors, the protons' places, the shape and the conformation. The lowest forms were then relaxed in B3LYP-D4 by PySCF, in C-PCM water with SMD's radii, with def2-SVP on H to F, def2-TZVP on heavier atoms (less the main groups' f functions), and diffuse functions on N, chalcogens and halogens. They were ranked by their free energy in ωB97M-V, the main method, less 8 kJ/mol for each bound water, which is our estimate of its gain from outer waters. The lowest was given outer waters, as were any close second and any likely form with one or two more bound waters, which may last only among outer ones. The lowest of those was then taken, by that method and the potential's vibrations, or by DFT's own where those were in doubt. It's used in every method. The model with no outer waters uses the form from which that cluster was begun, which needn't be its own lowest. Except under its clusters, a species is described below as it is with no outer waters.", "outer_waters": "The learned potential searched about 250 arrangements of the outer waters on that form, and B3LYP-D4 relaxed the whole of the likeliest cluster in which the solute keeps its protons and ligands. Its vibrations are from one-sided differences of DFT's forces, less the potential's estimate of their anharmonic error. A solute X has the chemical potential of X(H₂O)₁₂, less that of (H₂O)₁₂ at a twelfth of the liquid's concentration. One minimum so stands for the liquid's many arrangements. Bound waters may come off as it relaxes, which leaves more than 12 outer ones, and those further ones are subtracted at water's own chemical potential. The solute's conformation isn't searched again among the waters, so it may keep an inner hydrogen bond that they would really open. A free ligand, or an ion with only water's ligands, usually has the mean of two or three independent searches. Any CCSD(T) value with outer waters is ωB97M-V's, plus what CCSD(T) changes in the reaction without them, in which each proton is for this counted as H₃O⁺ less H₂O. There is none if a species has another form among the waters.", "free_energies": "All methods share the terms for nuclear motion: a rigid rotor with B3LYP-D4's unscaled harmonic vibrations, from differences of its forces, with Grimme's free-rotor entropy for modes under about 100 cm⁻¹. Small imaginary wavenumbers, which waters' nearly free turns often give, count as real. The terms include the spin's multiplicity and the symmetry number, which for a complex and its clusters is that of its donors on the nearest ideal polyhedron, halved if it's chiral and its ligand isn't. A linear complex has the whole molecule's, if that is larger. Other forms, conformers and orbital degeneracy aren't counted. Solutes are at 1 mol/L, and water is the pure liquid.", "energies": "Final energies are single points by PySCF, in the def2-TZVPD basis with density fitting, in SMD's continuum of water at 25 °C, with SMD18's radii for Br and I and at least 2 Å for each metal. Elements past Kr have def2's scalar-relativistic core potentials, and there is no other relativity, no spin–orbit coupling and no counterpoise correction. The second continuum is C-PCM, with 1.2 times the van der Waals radii (1.32 Å for H, and at least 2.4 Å for metals) and no surface tensions. The values in a vacuum are on the same structures. There most ions with two or more negative charges don't bind their last electrons, which only the basis holds in. ωB97M-V was repeated in def2-QZVPPD, as a check of the basis. Psi4 repeated ωB97M-V as a second code, with PCMSolver's IEF-PCM on the same spheres, in the median of five tilings. It began from PySCF's orbitals in a small basis, and took from PySCF SMD's surface tensions and any core potentials' integrals.", "water": "With outer waters, a water molecule's chemical potential is the step from (H₂O)₁₂ to (H₂O)₁₃, by the means of about 16 searches of each. Without them, it's that of one molecule in the continuum, at 55.34 mol/L.", "protons": "With outer waters, the proton's chemical potential is calculated, as the step from (H₂O)₁₂ to H⁺(H₂O)₁₂. Without them it isn't calculated: its hydration free energy is −1112.5 kJ/mol, which Tissandier and colleagues derived from measurements (as given by Kelly, Cramer and Truhlar, J. Phys. Chem. B 111, 408).", "properties": "Charges, spins and Wiberg's bond orders are of ωB97M-V's orbitals in SMD, in intrinsic atomic orbitals that are built on the free atoms' Hartree–Fock orbitals. The frontier levels are that calculation's too, where the lowest empty one is often a diffuse state, and the dipole is about the centre of mass.", "tests": "Of 464 species that were searched again with twice the starts, 13 came out over 14 kJ/mol lower with outer waters, which is 2.5 powers of ten in a constant, and 13 as much higher. The largest fall was 25 kJ/mol. Of 925 searches of outer waters on ions that had several, 1 ended over 25 kJ/mol above their middle one, or the lower of two. Such a stray is left out, but wouldn't be noticed in a complex with a ligand, which nearly always has only one. In 189 reactions with no outer waters, ωB97M-V/def2-QZVPPD was 2.9 kJ/mol from the main method on average (4.2% of their free energies' mean size). In 189 reactions with no outer waters, ωB97M-V by Psi4 was 0.9 kJ/mol from the main method on average (1.3% of their free energies' mean size).", "runs": "The runs below include those on rival forms, whose warnings needn't apply to the forms that are used."}, "results": [{"model": "with 12 outer waters", "equation": "[Pb(C₄H₅O₆)(H₂O)₃]⁺ ⇌ [Pb(C₄H₄O₆)(H₂O)₂] + H₂O + H⁺", "known_error": "Against 183 pKa values of complexes and oxoacids that were measured, or follow from measured constants, ωB97M-V's values with 12 outer waters were 1.6 powers of ten off on average (26% of their mean size), with a mean error of −0.3. The other methods' average misses were: PBE0-D3(BJ) 2.2, r²SCAN-D4 2.6, CCSD(T) 2.1 (on 81). Between like-charged cases that differ only in the ion or the ligand, the 1548 changes were off by 55% of their measured mean size, and 90% of the 1221 of a power of ten or more had the right sign. Within one oxidation state, the 563 changes were off by 80% of their measured mean size, and 85% of the 362 of a power of ten or more had the right sign. The check of ωB97M-V, whose marks were 2 powers of ten, 50% and 85%, was missed. For the 50 with this case's charges, the mean error was −0.1, with a standard deviation of 2.5. For the 4 with this ion, the mean error was −1.1. For the 9 with this ligand, the mean error was −1.7, with a standard deviation of 3.1.", "scatter": "Independent searches of one solute's outer waters scatter by about 6 kJ/mol, which here is a standard deviation of about 1.4 in the value.", "pKa": {"ωB97M-V": -0.6, "PBE0-D3(BJ)": -3.4, "r²SCAN-D4": -2.6}, "agreement": "The 3 methods agree in sign, and span 2.8. They share the structures and the model of the water, whose errors aren't in that spread."}, {"model": "with no outer waters", "equation": "[Pb(C₄H₅O₆)(H₂O)₄]⁺ ⇌ [Pb(C₄H₄O₆)(H₂O)] + 3 H₂O + H⁺", "known_error": "Against 184 pKa values of complexes and oxoacids that were measured, or follow from measured constants, ωB97M-V's values with no outer waters were 3.7 powers of ten off on average (61% of their mean size), with a mean error of −1.6. The other methods' average misses were: PBE0-D3(BJ) 3.7, r²SCAN-D4 3.6, LC-ωPBE-D3(BJ) 3.8, CCSD(T) 4.3 (on 98). Between like-charged cases that differ only in the ion or the ligand, the 1583 changes were off by 91% of their measured mean size, and 87% of the 1256 of a power of ten or more had the right sign. Within one oxidation state, the 564 changes were off by 118% of their measured mean size, and 85% of the 363 of a power of ten or more had the right sign. The check of ωB97M-V, whose marks were 2 powers of ten, 50% and 85%, was missed. For the 50 with this case's charges, the mean error was −2.6, with a standard deviation of 3.1. For the 4 with this ion, the mean error was −1.7. For the 9 with this ligand, the mean error was −3.4, with a standard deviation of 1.5.", "pKa": {"ωB97M-V": -3.5, "PBE0-D3(BJ)": -0.5, "r²SCAN-D4": -0.7, "LC-ωPBE-D3(BJ)": -2.5}, "agreement": "The 4 methods agree in sign, and span 3.0, or 86% of ωB97M-V's value. They share the structures and the model of the water, whose errors aren't in that spread.", "in_another_continuum": {"ωB97M-V in C-PCM": -3.1}, "repeats": {"ωB97M-V": -3.5, "ωB97M-V/def2-QZVPPD": -3.16, "ωB97M-V by Psi4": -3.71}}], "free_energy's_parts_kJ_per_mol": {"ωB97M-V energy in a vacuum": 1120.4, "ωB97M-V SMD solvation": 111.2, "the protons' cited hydration": -1112.5, "B3LYP-D4 nuclear motion, with spin and symmetry": -139.1, "total with no outer waters": -20.0, "ωB97M-V change to the model with outer waters": 16.6, "total with 12 outer waters": -3.4}, "species": [{"species": "[Pb(C₄H₅O₆)(H₂O)₄]⁺", "spin": "singlet", "coordination_number": 5, "shape": "irregular, and nearest to square pyramidal", "bonds_to_the_centre": [{"donor": "carboxyl O of C₄H₅O₆", "B3LYP-D4_lengths_Å": [2.495], "ωB97M-V_bond_orders": [0.28]}, {"donor": "H₂O", "B3LYP-D4_lengths_Å": [2.545, 2.591, 2.625, 2.685], "ωB97M-V_bond_orders": [0.24, 0.22, 0.21, 0.18]}], "ωB97M-V_charges_e": {"Pb": 1.36, "C₄H₅O₆": -0.68, "H₂O, on average": 0.08}, "the_ligands'_movable_protons_are_on": {"alcohol O": 2, "carboxyl O": 1}, "most_positive_proton": {"on": "O", "ωB97M-V_charge_e": 0.428, "B3LYP-D4_bond_length_Å": 0.981}, "ωB97M-V_levels_eV": {"highest filled": -10.32, "lowest empty": 0.539}, "ωB97M-V_dipole_D": 20.26, "ωB97M-V_SMD_solvation_energy_kJ_per_mol": -440.6, "B3LYP-D4_zero_point_energy_kJ_per_mol": 526.4, "symmetry_number": 1, "searched": {"relaxations by the learned potential": 264, "constitutions ranked by DFT": 32, "forms that DFT began to relax": 9}, "other_forms": [{"form": "[Pb(C₄H₅O₆)(H₂O)₃]⁺", "spin": "singlet", "shape": "seesaw", "donors": {"carboxyl O of C₄H₅O₆": 1, "H₂O": 3}, "the_ligands'_movable_protons_are_on": {"alcohol O": 2, "carboxyl O": 1}, "free_energy_above_it_with_no_outer_waters_kJ_per_mol": {"ωB97M-V": 2.0, "PBE0-D3(BJ)": 0.4, "r²SCAN-D4": 3.7, "LC-ωPBE-D3(BJ)": -1.4}}, {"form": "[Pb(C₄H₅O₆)(H₂O)₂]⁺", "spin": "singlet", "shape": "pyramidal, with the ion at the apex", "donors": {"carboxyl O of C₄H₅O₆": 1, "alcohol OH of C₄H₅O₆": 1, "H₂O": 2}, "the_ligands'_movable_protons_are_on": {"alcohol O, bound to the centre": 1, "alcohol O": 1, "carboxyl O": 1}, "free_energy_above_it_with_no_outer_waters_kJ_per_mol": {"ωB97M-V": -1.6, "PBE0-D3(BJ)": -5.0, "r²SCAN-D4": 0.9, "LC-ωPBE-D3(BJ)": -9.8}}], "B3LYP-D4_harmonic_wavenumbers_cm⁻¹": "11i 20 35 45 50 63 82 91 94 108 117 124 132 144 166 166 176 194 197 225 232 255 290 308 312 315 342 353 390 390 462 476 505 517 521 529 582 603 662 666 682 712 773 837 855 895 923 998 1072 1141 1196 1205 1244 1272 1338 1340 1365 1388 1451 1565 1577 1597 1600 1609 1782 3057 3104 3455 3486 3602 3609 3635 3718 3752 3792 3800 3803 3832", "B3LYP-D4_atoms_Å": "Pb 0.000 0.000 0.000; O 1.976 -0.346 1.483; C 2.339 0.531 2.316; O 1.576 1.274 2.985; C 3.852 0.738 2.506; O 4.101 1.840 3.353; C 4.523 0.953 1.145; O 3.967 2.037 0.418; C 6.042 1.103 1.290; O 6.719 0.343 1.953; O 6.591 2.103 0.612; H 4.262 -0.190 2.940; H 4.370 0.048 0.537; O -2.327 1.273 -0.417; O 2.001 1.061 -1.326; O 0.197 2.419 0.767; O -0.912 0.117 2.423; H 0.803 2.896 0.176; H -2.588 1.299 -1.351; H -1.662 0.729 2.497; H 2.650 1.481 -0.715; H 3.783 2.782 1.017; H 3.226 2.138 3.668; H 1.707 1.774 -1.914; H -0.149 0.579 2.844; H -2.156 2.200 -0.180; H 0.672 2.354 1.621; H 5.889 2.590 0.131", "forms_compared_with_outer_waters": {"about": "Each is from its own search, and as DFT left it. Their free energies are by ωB97M-V and the learned potential's vibrations, and are unsure by about 10 kJ/mol. ", "forms": [{"form": "[Pb(C₄H₅O₆)(H₂O)₃]⁺", "spin": "singlet", "shape": "seesaw", "donors": {"carboxyl O of C₄H₅O₆": 1, "H₂O": 3}, "the_ligands'_movable_protons_are_on": {"alcohol O": 2, "carboxyl O": 1}, "free_energy_kJ_per_mol": 0}, {"form": "[Pb(C₄H₅O₆)(H₂O)₂]⁺", "spin": "singlet", "shape": "pyramidal, with the ion at the apex", "donors": {"carboxyl O of C₄H₅O₆": 1, "alcohol OH of C₄H₅O₆": 1, "H₂O": 2}, "the_ligands'_movable_protons_are_on": {"alcohol O, bound to the centre": 1, "alcohol O": 1, "carboxyl O": 1}, "free_energy_kJ_per_mol": 8}, {"form": "[Pb(C₄H₅O₆)(H₂O)₅]⁺", "spin": "singlet", "shape": "pentagonal pyramidal", "donors": {"carboxyl O of C₄H₅O₆": 1, "H₂O": 5}, "the_ligands'_movable_protons_are_on": {"alcohol O": 2, "carboxyl O": 1}, "free_energy_kJ_per_mol": 21}]}, "its_clusters_with_outer_waters": [{"its_form_in_this_cluster": {"form": "[Pb(C₄H₅O₆)(H₂O)₃]⁺", "spin": "singlet", "shape": "seesaw", "donors": {"carboxyl O of C₄H₅O₆": 1, "H₂O": 3}, "the_ligands'_movable_protons_are_on": {"alcohol O": 2, "carboxyl O": 1}}, "hydrogen_bonds_given_to_the_outer_waters": 6, "hydrogen_bonds_taken_from_them": 4, "ωB97M-V_charge_on_them_e": 0.25, "B3LYP-D4_bonds_to_the_centre_Å": {"carboxyl O of C₄H₅O₆": [2.442], "H₂O": [2.465, 2.528, 2.605]}, "ωB97M-V_chemical_potential_less_that_with_no_outer_waters_kJ_per_mol": 7.4}], "the_first_cluster's_B3LYP-D4_atoms_Å": "Pb 0.000 0.000 0.000; O 1.506 -0.178 1.914; C 2.083 0.798 2.477; O 1.547 1.885 2.800; C 3.589 0.648 2.771; O 4.117 1.872 3.249; C 4.287 0.181 1.484; O 3.843 0.864 0.342; C 5.813 0.161 1.605; O 6.374 -0.229 2.613; O 6.512 0.520 0.540; H 3.709 -0.137 3.537; H 4.012 -0.877 1.341; O -1.172 3.529 -2.140; O 2.238 -0.738 -1.110; O 0.915 2.050 -1.018; O -0.970 1.660 1.641; H 1.683 1.884 -1.620; H -0.809 4.436 -2.221; H -1.334 2.493 1.231; H 2.862 -0.161 -0.605; H 3.966 1.840 0.400; H 3.354 2.476 3.338; H 2.268 -0.342 -2.000; H -0.174 1.915 2.161; H -0.409 2.982 -1.847; H 1.215 2.729 -0.349; H 5.991 0.901 -0.230; O 5.920 3.786 2.202; H 5.502 3.004 2.616; H 6.748 3.466 1.771; O 7.675 3.707 -1.783; H 8.406 3.998 -2.376; H 7.017 4.442 -1.757; O 2.963 1.486 -2.794; H 3.901 1.588 -2.530; H 2.891 1.923 -3.656; O 5.585 5.501 -1.486; H 5.097 5.665 -2.307; H 5.023 4.871 -0.976; O 8.166 2.905 0.816; H 7.869 1.979 0.780; H 8.042 3.227 -0.111; O 1.693 3.845 0.799; H 1.074 4.614 0.852; H 1.597 3.325 1.622; O 5.606 1.864 -1.637; H 6.418 2.344 -1.915; H 5.118 2.544 -1.123; O 4.274 3.598 0.076; H 4.844 3.759 0.875; H 3.348 3.831 0.331; O 9.806 4.408 -3.418; H 10.345 5.125 -3.048; H 9.549 4.729 -4.298; O -0.172 6.194 -2.072; H 0.682 6.361 -2.501; H -0.772 6.861 -2.442; O -2.037 3.849 0.483; H -1.465 4.614 0.709; H -1.845 3.705 -0.475; O -0.106 5.884 0.668; H -0.035 6.712 1.167; H -0.110 6.134 -0.287"}, {"species": "[Pb(C₄H₄O₆)(H₂O)]", "spin": "singlet", "coordination_number": 4, "shape": "distorted seesaw", "bonds_to_the_centre": [{"donor": "carboxyl O of C₄H₄O₆", "B3LYP-D4_lengths_Å": [2.377, 2.38], "ωB97M-V_bond_orders": [0.35, 0.34]}, {"donor": "alcohol OH of C₄H₄O₆", "B3LYP-D4_lengths_Å": [2.574], "ωB97M-V_bond_orders": [0.2]}, {"donor": "H₂O", "B3LYP-D4_lengths_Å": [2.582], "ωB97M-V_bond_orders": [0.22]}], "ωB97M-V_charges_e": {"Pb": 1.35, "C₄H₄O₆": -1.47, "H₂O": 0.12}, "the_ligands'_movable_protons_are_on": {"alcohol O, bound to the centre": 1, "alcohol O": 1}, "most_positive_proton": {"on": "O", "ωB97M-V_charge_e": 0.426, "B3LYP-D4_bond_length_Å": 0.972}, "ωB97M-V_levels_eV": {"highest filled": -9.95, "lowest empty": 0.684}, "ωB97M-V_dipole_D": 18.29, "ωB97M-V_SMD_solvation_energy_kJ_per_mol": -237.0, "B3LYP-D4_zero_point_energy_kJ_per_mol": 300.2, "symmetry_number": 1, "searched": {"relaxations by the learned potential": 528, "constitutions ranked by DFT": 64, "forms that DFT began to relax": 16}, "other_forms": [{"form": "[Pb(C₄H₄O₆)(H₂O)₃]", "spin": "singlet", "shape": "square pyramidal", "donors": {"carboxyl O of C₄H₄O₆": 2, "H₂O": 3}, "the_ligands'_movable_protons_are_on": {"alcohol O": 2}, "free_energy_above_it_with_no_outer_waters_kJ_per_mol": {"ωB97M-V": 17.2, "PBE0-D3(BJ)": 15.5, "r²SCAN-D4": 9.7, "LC-ωPBE-D3(BJ)": 25.3}}, {"form": "[Pb(C₄H₄O₆)(H₂O)₂]", "spin": "singlet", "shape": "square pyramidal", "donors": {"carboxyl O of C₄H₄O₆": 2, "alcohol OH of C₄H₄O₆": 1, "H₂O": 2}, "the_ligands'_movable_protons_are_on": {"alcohol O, bound to the centre": 1, "alcohol O": 1}, "free_energy_above_it_with_no_outer_waters_kJ_per_mol": {"ωB97M-V": 11.8, "PBE0-D3(BJ)": 12.6, "r²SCAN-D4": 10.1, "LC-ωPBE-D3(BJ)": 15.2}}], "B3LYP-D4_harmonic_wavenumbers_cm⁻¹": "44 60 64 69 92 110 133 155 174 205 206 253 305 333 361 366 396 417 426 432 513 545 658 712 758 852 870 960 1037 1084 1128 1189 1210 1301 1328 1334 1353 1437 1443 1571 1618 1640 3016 3095 3619 3746 3746 3824", "B3LYP-D4_atoms_Å": "Pb 0.000 0.000 0.000; O 0.813 0.071 2.232; C 1.618 -0.808 2.705; O 1.964 -0.877 3.894; C 2.142 -1.871 1.725; O 2.188 -1.286 0.428; C 1.263 -3.154 1.734; O 1.552 -3.913 2.884; C -0.256 -2.894 1.630; O -0.679 -2.185 0.653; O -0.980 -3.423 2.490; H 3.152 -2.172 2.040; H 1.543 -3.721 0.825; O -2.161 0.499 1.324; H 2.447 -1.949 -0.234; H 0.686 -4.100 3.299; H -2.045 0.232 2.251; H -2.352 1.451 1.360", "forms_compared_with_outer_waters": {"about": "Each is from its own search, and as DFT left it. Their free energies are by ωB97M-V and the learned potential's vibrations, and are unsure by about 10 kJ/mol. ", "forms": [{"form": "[Pb(C₄H₄O₆)(H₂O)₂]", "spin": "singlet", "shape": "square pyramidal", "donors": {"carboxyl O of C₄H₄O₆": 2, "alcohol OH of C₄H₄O₆": 1, "H₂O": 2}, "the_ligands'_movable_protons_are_on": {"alcohol O, bound to the centre": 1, "alcohol O": 1}, "free_energy_kJ_per_mol": 0}, {"form": "[Pb(C₄H₄O₆)(H₂O)₃]", "spin": "singlet", "shape": "square pyramidal", "donors": {"carboxyl O of C₄H₄O₆": 2, "H₂O": 3}, "the_ligands'_movable_protons_are_on": {"alcohol O": 2}, "free_energy_kJ_per_mol": 7}, {"form": "[Pb(C₄H₄O₆)(H₂O)₄]", "spin": "singlet", "shape": "square pyramidal", "donors": {"carboxyl O of C₄H₄O₆": 1, "H₂O": 4}, "the_ligands'_movable_protons_are_on": {"alcohol O": 2}, "free_energy_kJ_per_mol": 20}]}, "its_clusters_with_outer_waters": [{"its_form_in_this_cluster": {"form": "[Pb(C₄H₄O₆)(H₂O)₂]", "spin": "singlet", "shape": "square pyramidal", "donors": {"carboxyl O of C₄H₄O₆": 2, "alcohol OH of C₄H₄O₆": 1, "H₂O": 2}, "the_ligands'_movable_protons_are_on": {"alcohol O, bound to the centre": 1, "alcohol O": 1}}, "hydrogen_bonds_given_to_the_outer_waters": 4, "hydrogen_bonds_taken_from_them": 9, "ωB97M-V_charge_on_them_e": -0.18, "B3LYP-D4_bonds_to_the_centre_Å": {"carboxyl O of C₄H₄O₆": [2.439, 2.49], "alcohol OH of C₄H₄O₆": [2.583], "H₂O": [2.539, 2.778]}, "ωB97M-V_chemical_potential_less_that_with_no_outer_waters_kJ_per_mol": -10.1}], "the_first_cluster's_B3LYP-D4_atoms_Å": "Pb 0.000 0.000 0.000; O 0.523 0.656 2.345; C 0.971 -0.215 3.154; O 0.871 -0.132 4.400; C 1.629 -1.469 2.554; O 1.947 -1.198 1.202; C 0.721 -2.727 2.652; O 0.845 -3.344 3.913; C -0.759 -2.471 2.325; O -1.048 -1.777 1.300; O -1.600 -3.003 3.079; H 2.543 -1.687 3.128; H 1.082 -3.417 1.867; O -2.249 1.033 0.565; H 2.118 -2.021 0.644; H -0.066 -3.548 4.202; H -2.624 0.793 1.463; H -2.130 2.018 0.599; O -3.352 0.486 2.920; H -3.655 -0.451 2.890; H -2.730 0.560 3.681; O -4.154 -2.162 2.653; H -4.358 -2.282 1.713; H -3.244 -2.538 2.761; O 2.247 -3.038 -0.631; H 2.880 -2.508 -1.173; H 1.369 -2.873 -1.041; O -1.587 0.973 5.011; H -1.856 0.727 5.908; H -0.690 0.580 4.882; O -0.224 -2.198 -1.683; H -0.228 -1.946 -2.619; H -1.161 -2.443 -1.463; O -3.863 -0.140 -1.313; H -3.302 0.369 -0.677; H -3.610 0.187 -2.189; O 2.255 -1.946 5.980; H 1.940 -2.682 5.424; H 1.832 -1.187 5.520; O -1.871 3.693 0.980; H -1.382 3.526 1.829; H -1.231 4.133 0.401; O -2.743 -2.608 -0.702; H -3.195 -1.774 -0.976; H -2.310 -2.369 0.146; O 3.803 0.529 0.117; H 3.343 1.351 -0.111; H 3.146 0.003 0.627; O -0.530 3.005 3.247; H -1.096 2.675 3.969; H -0.096 2.177 2.925; O 4.013 -1.343 -1.916; H 3.663 -0.983 -2.745; H 3.959 -0.598 -1.269"}], "run_times": ["a search by a learned potential (OrbMol-v2, with a cheap continuum), with single points and forces by B3LYP-D4 in C-PCM water in PySCF, 2 runs (33 to 34 atoms): 832 to 1,347 s each on 16 vCPUs (AMD EPYC, Intel Xeon).", "relaxation of the likeliest forms by B3LYP-D4 in C-PCM water, in PySCF, 3 runs (30 to 34 atoms): 739 to 1,846 s each on 16 vCPUs (AMD EPYC, Intel Xeon).", "a search by a learned potential (OrbMol-v2, with a cheap continuum), with single points by B3LYP-D4 in C-PCM water in PySCF (3 atoms): 18 s on 8 vCPUs (AMD EPYC).", "relaxation of the likeliest forms by B3LYP-D4 in C-PCM water, in PySCF (3 atoms): 17 s on 4 vCPUs (AMD EPYC).", "vibrations by B3LYP-D4 in C-PCM water, in PySCF (3 atoms): 5 s on 4 vCPUs (AMD EPYC).", "def2-TZVPD single points in PySCF, in four functionals in SMD water, and in ωB97M-V also in C-PCM and a vacuum, 5 runs (3 to 22 atoms): 11 to 1,135 s each on 4 vCPUs (AMD EPYC, Intel Xeon).", "def2-TZVPD single points in PySCF, in four functionals in SMD water, and in ωB97M-V also in C-PCM and a vacuum, 6 runs (24 to 31 atoms): 533 to 1,135 s each on 8 vCPUs (AMD EPYC, Intel Xeon).", "vibrations by B3LYP-D4 in C-PCM water, in PySCF, 6 runs (18 to 28 atoms): 385 to 1,146 s each on 16 vCPUs (AMD EPYC, Intel Xeon).", "a search for forms with more bound waters by a learned potential (OrbMol-v2, with a cheap continuum), with single points by B3LYP-D4 in C-PCM water in PySCF, 2 runs (30 to 34 atoms): 212 to 216 s each on 8 vCPUs (AMD EPYC).", "a search of outer waters by a learned potential (OrbMol-v2, with a cheap continuum), 6 runs (54 to 70 atoms): 809 to 1,904 s each on 32 vCPUs (AMD EPYC, Intel Xeon).", "relaxation with outer waters by B3LYP-D4 in C-PCM water, in PySCF, 4 runs (60 to 70 atoms): 917 to 2,783 s each on 32 vCPUs (AMD EPYC).", "def2-TZVPD single points in PySCF, in three functionals in SMD water, 5 runs (54 to 66 atoms): 850 to 1,602 s each on 32 vCPUs (AMD EPYC, Intel Xeon).", "relaxation with outer waters by B3LYP-D4 in C-PCM water, in PySCF, 2 runs (54 to 58 atoms): 1,049 to 1,127 s each on 16 vCPUs (AMD EPYC, Intel Xeon).", "def2-TZVPD single points in PySCF, in three functionals in SMD water (70 atoms): 1,481 s on 60 vCPUs (AMD EPYC).", "vibrations with outer waters by B3LYP-D4 in C-PCM water, in PySCF, 6 runs (54 to 64 atoms): 2,158 to 6,182 s each on 32 vCPUs (AMD EPYC, Intel Xeon).", "a search by a learned potential (OrbMol-v2, with a cheap continuum), with single points by B3LYP-D4 in C-PCM water in PySCF (30 atoms): 995 s on 16 vCPUs (AMD EPYC).", "ωB97M-V/def2-QZVPPD single point in SMD water, in PySCF (28 atoms): 423 s on 16 vCPUs (AMD EPYC).", "ωB97M-V/def2-QZVPPD single point in SMD water, in PySCF (18 atoms): 249 s on 8 vCPUs (AMD EPYC).", "ωB97M-V/def2-QZVPPD single point in SMD water, in PySCF (3 atoms): 8 s on 4 vCPUs (AMD EPYC)."]}